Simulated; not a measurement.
{"material": "amorphous SiO₂/largely crystalline HfO₂ with an oxide layer of 75% Pr and 25% Sc", "family": "dipole layers between amorphous silica and largely crystalline hafnia", "design": {"dopant": "Pr", "codopant": "Sc", "share": 25}, "added_cations_1e14_per_cm2": {"Pr": 5.44, "Sc": 1.81}, "method": "Learned potentials made this structure. NEP89 quenched the two films, and PET-MAD relaxed them, and then, with every mass set to 25 u, melted the middle of the stack at 5000 K, held it at 3200 K for 4.5 ps, cooled it to 1400 K in 9 ps and then to 100 K, and relaxed it. r²SCAN in our DFT code at 500 eV (PAW, Γ point, dipole correction) then relaxed it for up to 12 steps, towards 0.12 eV/Å. Atoms tagged 0 stayed where the potentials put them, and those tagged 2 moved as one body. The undoped stacks' and crystalline oxides' values were calculated beforehand in our DFT code, with the same PAW files. A threshold shift is the vacuum step of a blank, which is the same stack with a layer of HfO₂, less this stack's. The learned potential is poor for open 4f shells, so it melted La in place of Pr, and only the DFT relaxation tells the two apart. There Pr is trivalent, with its 4f electrons held in the core, so their levels are left out of the gap.", "check_against_measurements": "This method missed its check: for six elements, differences between mean shifts were 0.32 V off, where 0.25 was allowed and predicting no change gives 0.44. That supports a large change's direction, and not its size. The other quantities are unchecked. No measured shift was compared for Pr. Measured with Sc alone, in other stacks: −0.05 V for a whole film of its oxide, with fixed charge taken out (Adachi et al., ECS Transactions 11(4), 157, 2007).", "limits": "There is no silicon channel, gate metal or fixed charge, and the layer was put at the interface by hand. The potentials have no explicit long-range electrostatics. PET-MAD's energies favour large dipoles more than r²SCAN's do, so it probably exaggerates differences between layers. The slab's free faces can set its gap. The melt's height is fixed by an assumed volume for each oxide, which the added thickness mostly repeats.", "note": "This is one small glass. Its step scatters from glass to glass by 0.6 to 1.2 V, depending on the layer, so only the mean of many is a prediction. A state's shares are as our DFT code divides it among the atoms, and another division would give other shares.", "caution": "Some of these results are doubtful; see the notes after them.", "zero_of_the_shifts": "The blank only adds HfO₂ to HfO₂, which should shift nothing, yet its vacuum step lies 0.26 ± 0.05 V from that of the stack with no layer, for an unknown cause. So the zero of these shifts is unsure by about that much, and those from the blank were mostly more negative than the measured ones.", "threshold_shift_of_all_cells_V": {"mean": -0.651, "standard_error": 0.072, "cells": 128, "mean_from_the_stack_with_no_layer": -0.387}, "r2SCAN": {"vacuum_step_hafnia_less_silica_eV": -0.743, "slab_gap_eV": 4.199, "highest_filled_state_shares": {"Si": 0.01, "O": 0.96, "Hf": 0.02, "Sc": 0.0, "Pr": 0.02}, "lowest_empty_state_shares": {"Si": 0.0, "O": 0.39, "Hf": 0.61, "Sc": 0.0, "Pr": 0.0}, "threshold_shift_V": 0.122, "largest_force_left_eV_per_angstrom": 0.088, "dopants": {"Pr": {"effective_coordination_number": 5.97, "oxygen_bond_angstrom": 2.435, "share_of_its_oxygens_on_Si": 0.64, "share_of_its_oxygens_on_Hf": 0.4}, "Sc": {"effective_coordination_number": 3.98, "oxygen_bond_angstrom": 2.023, "share_of_its_oxygens_on_Si": 0.75, "share_of_its_oxygens_on_Hf": 0.25}}, "Si_O_Si_bridges": 39, "oxygens_on_one_Si": 18, "O_O_bonds": 0}, "structure_from_the_learned_potentials": {"cell_angstrom": [10.5, 10.5, 30.0], "elements": "Si O O Si Si O O O O Si O O O Si O Si O Si O O O O Si O Si Si Si Si O O Si O O O Si Si Si Si O O O O Si O O O Si O O O O O O O O Si O O O O O O O O O Si O Si O Si O Si O O O Hf O O Hf O Hf Hf Hf O O Hf Hf O Hf O O O Hf O Hf O O O O O Hf Hf O O Hf O Hf O O O O O O Hf Hf O O Hf O O O O O Hf O Hf O O O Hf O Hf O O O Hf Hf O O Hf O O O O Sc Pr O Pr Pr O O O O O O Pr O O Sc Pr Pr O O O", "tags": "01111010111010101101110001110011001101001000010100111111110111100010000121221121212121122221121111212221221111211112212212112222221221121211212111111111111111111111", "positions_angstrom": [[6.169, 8.598, 8.836], [5.124, 4.868, 14.234], [9.749, 3.21, 9.971], [7.009, 8.679, 14.127], [8.143, 2.659, 13.103], [3.147, 6.063, 7.077], [0.517, 1.112, 12.74], [7.966, 6.501, 6.334], [5.538, 8.04, 10.24], [9.764, 7.775, 14.306], [10.043, 6.205, 14.197], [3.481, 0.656, 8.497], [8.073, 1.16, 12.538], [1.668, 5.991, 7.768], [6.62, 7.695, 15.316], [1.436, 3.488, 6.468], [6.133, 8.37, 12.727], [10.229, 1.488, 17.294], [7.749, 8.847, 9.028], [2.319, 7.293, 14.801], [4.956, 1.379, 10.529], [1.851, 7.232, 11.897], [9.06, 3.06, 6.814], [9.16, 4.525, 7.458], [2.323, 1.757, 8.685], [10.289, 4.028, 11.256], [5.57, 4.514, 12.719], [0.932, 6.898, 10.612], [2.502, 4.258, 5.455], [5.231, 5.897, 5.677], [8.799, 7.817, 9.776], [9.267, 3.726, 12.493], [0.892, 1.212, 9.206], [1.892, 6.64, 9.247], [6.362, 7.344, 11.479], [1.576, 2.312, 12.808], [6.396, 6.218, 6.821], [2.007, 8.008, 13.378], [6.425, 4.864, 7.758], [9.197, 1.808, 7.847], [0.475, 8.667, 13.584], [5.918, 7.503, 7.677], [6.14, 3.351, 7.181], [2.119, 2.193, 7.132], [5.834, 2.175, 8.251], [2.996, 2.889, 9.66], [3.899, 4.96, 6.105], [6.54, 10.174, 14.461], [10.445, 3.09, 5.874], [4.702, 3.563, 6.432], [6.714, 3.381, 12.77], [3.012, 1.735, 12.125], [0.01, 5.583, 10.882], [3.899, 0.638, 14.961], [5.933, 5.874, 11.921], [3.846, 2.568, 10.989], [4.445, 3.847, 11.727], [9.255, 0.561, 10.262], [7.493, 2.953, 6.299], [5.177, 5.252, 16.998], [7.919, 7.256, 11.024], [10.291, 8.152, 10.429], [1.838, 3.064, 14.184], [9.209, 6.753, 8.665], [0.376, 6.528, 6.847], [5.028, 0.92, 8.916], [0.853, 1.884, 16.261], [9.854, 1.72, 9.33], [5.696, 10.062, 8.416], [9.309, 6.097, 7.217], [1.32, 4.409, 7.828], [5.866, 4.535, 15.714], [7.326, 10.103, 22.727], [7.265, 0.797, 18.826], [2.072, 2.368, 24.493], [5.576, 3.739, 23.017], [9.558, 5.615, 17.26], [3.964, 8.646, 18.894], [3.828, 6.323, 24.12], [2.122, 8.527, 20.787], [2.076, 3.738, 23.02], [5.567, 10.055, 19.104], [9.075, 8.99, 23.02], [3.746, 0.68, 18.798], [5.579, 5.178, 24.544], [7.257, 2.145, 20.418], [0.212, 7.486, 20.436], [7.324, 7.578, 22.536], [0.328, 6.324, 24.12], [0.323, 7.576, 22.536], [9.076, 7.619, 24.493], [5.732, 6.207, 20.575], [2.157, 9.908, 19.063], [5.578, 10.428, 24.543], [2.127, 4.575, 18.865], [3.833, 3.329, 18.707], [9.153, 6.167, 20.267], [9.106, 0.958, 20.543], [2.073, 7.618, 24.495], [9.238, 0.193, 17.1], [2.075, 8.988, 23.021], [7.328, 6.324, 24.119], [3.821, 7.576, 22.537], [7.136, 3.498, 18.884], [0.326, 1.075, 24.118], [0.326, 10.102, 22.73], [0.345, 2.159, 20.466], [3.674, 5.834, 19.335], [0.455, 0.952, 18.699], [5.523, 0.972, 20.629], [0.322, 2.326, 22.534], [0.182, 8.823, 18.923], [0.318, 3.67, 19.118], [8.931, 4.521, 18.869], [7.412, 7.314, 20.326], [9.076, 10.428, 24.543], [3.819, 2.326, 22.534], [5.487, 4.808, 19.037], [0.328, 4.854, 22.73], [2.077, 10.427, 24.544], [2.15, 3.503, 20.856], [5.573, 2.369, 24.489], [1.185, 6.348, 19.163], [4.033, 7.428, 20.46], [2.079, 5.176, 24.545], [3.826, 1.075, 24.118], [9.073, 2.369, 24.489], [3.826, 4.853, 22.73], [5.574, 7.619, 24.492], [9.076, 3.74, 23.018], [7.259, 6.026, 18.577], [7.327, 1.076, 24.116], [3.825, 10.102, 22.73], [9.026, 8.716, 20.89], [5.595, 2.938, 15.896], [5.575, 8.99, 23.019], [3.783, 2.081, 20.384], [7.321, 2.328, 22.533], [5.492, 3.502, 20.837], [8.979, 10.046, 19.103], [9.077, 5.178, 24.543], [7.409, 8.716, 18.851], [7.327, 4.855, 22.728], [2.017, 0.912, 20.63], [9.582, 10.488, 12.105], [4.059, 8.993, 15.925], [7.424, 4.991, 15.673], [4.76, 0.15, 12.96], [10.182, 4.074, 15.354], [8.485, 2.564, 14.668], [8.967, 3.466, 20.844], [1.227, 3.467, 11.705], [5.629, 10.111, 17.114], [3.212, 9.066, 13.2], [5.648, 8.728, 20.855], [3.139, 2.494, 16.11], [2.128, 9.276, 17.141], [1.837, 4.672, 16.912], [7.844, 6.673, 16.658], [0.982, 7.17, 16.854], [7.144, 1.244, 16.327], [9.191, 2.762, 17.402], [8.54, 8.601, 13.518], [9.436, 8.001, 15.893]]}, "structure_after_r2SCAN": {"cell_angstrom": [10.5, 10.5, 30.0], "elements": "Si O O Si Si O O O O Si O O O Si O Si O Si O O O O Si O Si Si Si Si O O Si O O O Si Si Si Si O O O O Si O O O Si O O O O O O O O Si O O O O O O O O O Si O Si O Si O Si O O O Hf O O Hf O Hf Hf Hf O O Hf Hf O Hf O O O Hf O Hf O O O O O Hf Hf O O Hf O Hf O O O O O O Hf Hf O O Hf O O O O O Hf O Hf O O O Hf O Hf O O O Hf Hf O O Hf O O O O Sc Pr O Pr Pr O O O O O O Pr O O Sc Pr Pr O O O", "tags": "01111010111010101101110001110011001101001000010100111111110111100010000121221121212121122221121111212221221111211112212212112222221221121211212111111111111111111111", "positions_angstrom": [[6.169, 8.598, 8.836], [5.031, 4.891, 14.132], [9.7, 3.211, 9.954], [7.012, 8.813, 14.049], [8.129, 2.711, 13.041], [3.147, 6.063, 7.077], [0.535, 1.17, 12.695], [7.966, 6.501, 6.334], [5.524, 8.047, 10.223], [9.766, 7.836, 14.208], [10.027, 6.268, 14.086], [3.481, 0.656, 8.497], [8.095, 1.234, 12.433], [1.668, 5.991, 7.768], [6.626, 7.819, 15.225], [1.436, 3.488, 6.468], [6.142, 8.48, 12.656], [10.195, 1.487, 17.101], [7.749, 8.847, 9.028], [2.311, 7.307, 14.73], [4.954, 1.396, 10.523], [1.863, 7.215, 11.864], [9.06, 3.06, 6.814], [9.16, 4.525, 7.458], [2.323, 1.757, 8.685], [10.273, 4.053, 11.209], [5.558, 4.565, 12.642], [0.923, 6.906, 10.591], [2.502, 4.258, 5.455], [5.231, 5.897, 5.677], [8.815, 7.835, 9.768], [9.286, 3.773, 12.48], [0.892, 1.212, 9.206], [1.892, 6.64, 9.247], [6.376, 7.399, 11.46], [1.574, 2.383, 12.739], [6.396, 6.218, 6.821], [2.012, 8.02, 13.311], [6.425, 4.864, 7.758], [9.197, 1.808, 7.847], [0.49, 8.712, 13.486], [5.918, 7.503, 7.677], [6.14, 3.351, 7.181], [2.119, 2.193, 7.132], [5.834, 2.175, 8.251], [3.014, 2.914, 9.608], [3.899, 4.96, 6.105], [6.549, 10.317, 14.337], [10.445, 3.09, 5.874], [4.702, 3.563, 6.432], [6.705, 3.438, 12.692], [3.036, 1.815, 12.101], [-0.021, 5.607, 10.84], [3.839, 0.732, 14.819], [5.94, 5.941, 11.902], [3.857, 2.62, 10.941], [4.464, 3.924, 11.606], [9.264, 0.53, 10.224], [7.493, 2.953, 6.299], [5.062, 5.289, 16.86], [7.934, 7.291, 11.022], [10.311, 8.168, 10.397], [1.801, 3.209, 14.078], [9.209, 6.753, 8.665], [0.376, 6.528, 6.847], [5.028, 0.92, 8.916], [0.831, 1.929, 16.103], [9.854, 1.72, 9.33], [5.696, 10.062, 8.416], [9.309, 6.097, 7.217], [1.32, 4.409, 7.828], [5.802, 4.591, 15.597], [7.264, 10.08, 22.524], [7.214, 0.756, 18.655], [2.01, 2.345, 24.29], [5.514, 3.716, 22.814], [9.516, 5.624, 17.099], [3.897, 8.616, 18.678], [3.766, 6.3, 23.917], [2.064, 8.528, 20.599], [2.014, 3.715, 22.817], [5.495, 10.038, 18.898], [9.013, 8.966, 22.817], [3.676, 0.663, 18.611], [5.516, 5.154, 24.341], [7.192, 2.12, 20.219], [0.148, 7.484, 20.244], [7.262, 7.554, 22.333], [0.266, 6.301, 23.917], [0.261, 7.553, 22.333], [9.013, 7.596, 24.29], [5.682, 6.207, 20.384], [2.09, 9.899, 18.88], [5.515, 10.405, 24.34], [2.057, 4.573, 18.697], [3.737, 3.302, 18.483], [9.108, 6.165, 20.064], [9.058, 0.944, 20.336], [2.011, 7.595, 24.292], [9.191, 0.21, 16.893], [2.013, 8.965, 22.818], [7.265, 6.301, 23.916], [3.758, 7.553, 22.334], [7.051, 3.451, 18.668], [0.264, 1.052, 23.915], [0.264, 10.079, 22.527], [0.282, 2.145, 20.268], [3.614, 5.783, 19.224], [0.413, 0.948, 18.505], [5.453, 0.959, 20.425], [0.26, 2.303, 22.331], [0.12, 8.802, 18.721], [0.255, 3.684, 18.958], [8.854, 4.495, 18.678], [7.36, 7.299, 20.121], [9.014, 10.404, 24.34], [3.757, 2.303, 22.331], [5.428, 4.798, 18.867], [0.265, 4.83, 22.528], [2.014, 10.404, 24.341], [2.092, 3.489, 20.66], [5.511, 2.346, 24.286], [1.168, 6.36, 19.003], [3.975, 7.422, 20.263], [2.016, 5.153, 24.342], [3.764, 1.052, 23.915], [9.011, 2.346, 24.286], [3.764, 4.83, 22.527], [5.511, 7.596, 24.289], [9.014, 3.717, 22.815], [7.206, 5.981, 18.407], [7.264, 1.053, 23.913], [3.763, 10.079, 22.527], [8.957, 8.718, 20.686], [5.556, 2.994, 15.783], [5.513, 8.967, 22.816], [3.715, 2.066, 20.182], [7.259, 2.305, 22.33], [5.417, 3.486, 20.633], [8.92, 10.028, 18.89], [9.015, 5.155, 24.34], [7.384, 8.66, 18.599], [7.265, 4.832, 22.525], [1.952, 0.902, 20.45], [9.593, 10.525, 12.09], [3.936, 9.094, 15.745], [7.341, 5.082, 15.54], [4.744, 0.199, 12.851], [10.161, 4.104, 15.247], [8.439, 2.598, 14.605], [8.882, 3.455, 20.637], [1.227, 3.484, 11.585], [5.57, 10.151, 16.939], [3.227, 9.071, 13.142], [5.602, 8.714, 20.642], [3.115, 2.612, 15.961], [2.041, 9.31, 16.969], [1.761, 4.714, 16.745], [7.828, 6.744, 16.539], [0.943, 7.158, 16.719], [7.094, 1.317, 16.235], [9.152, 2.761, 17.252], [8.551, 8.712, 13.453], [9.443, 8.049, 15.794]]}, "notes_on_the_results": {"known_limit": "Where our DFT code holds a lanthanide's 4f shell in the core, it uses pslibrary's PAW files with an added f projector. That projector was set by agreement with VASP, so a repeat in VASP isn't wholly independent. "}, "run_times": ["melt and quench of 2 cells with the learned potential PET-MAD, 64 runs (164 atoms): 2,229 to 6,141 s each on 4 vCPUs (AMD EPYC, Intel Xeon).", "r²SCAN relaxation in our DFT code, 128 runs (164 atoms): 141 to 1,591 s each on 16 vCPUs (AMD EPYC, Intel Xeon).", "HSE06 single point in our DFT code, 4 runs (164 atoms): 401 to 1,098 s each on 16 vCPUs (AMD EPYC, Intel Xeon)."]}